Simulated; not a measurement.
{"formula": "Ni2CuGa2", "space_group": "P4/mbm", "property": "electric field gradients and quadrupole couplings", "method": {"name": "r²SCAN", "program": "our DFT code", "known_error": "In our tests on 74 crystals, 83 quadrupole couplings of various elements lay typically 10% from the measured ones, and within 25% four times in five, though small ones can be far off."}, "notes": ["The gradients are for atoms at rest. Vzz is the tensor's principal value of largest size. A coupling is the size of eQVzz/h, for the isotope's tabulated quadrupole moment Q (Stone, IAEA, INDC(NDS)-0833, 2021).", "The gradient at Ni is less sure than the known error says. In our repeats of gradients over 0.3 × 10²¹ V/m² that passed our other checks, our DFT code's and VASP's sizes differed by over a quarter at 17 of 48 sites of Ni and 12 of 44 of Ir, against 4% of all others."], "caution": "Some of these results are doubtful; see the notes after them.", "structure": {"cell": {"a": 6.753, "c": 2.724}, "sites": [["Ni", "4g", 0.1473, 0.6473, 0], ["Cu", "2b", 0, 0, 0.5], ["Ga", "4h", 0.3501, 0.8501, 0.5]], "relaxed_in": "r²SCAN", "starting_structure": "a calculated one from the Alexandria database"}, "values": {"sites": {"Ni": {"Vzz_1e21_V_per_m2": -1.49, "asymmetry": 0.57, "isotope": "61Ni", "quadrupole_coupling_size_MHz": 5.82, "highest_NQR_line_MHz": 3.07}, "Cu": {"Vzz_1e21_V_per_m2": -0.96, "asymmetry": 0.0, "Vzz_axis": "along c (towards a neighbouring Cu)", "isotope": "63Cu", "quadrupole_coupling_size_MHz": 5.1, "highest_NQR_line_MHz": 2.55}, "Ga": {"Vzz_1e21_V_per_m2": -3.83, "asymmetry": 0.06, "isotope": "69Ga", "quadrupole_coupling_size_MHz": 15.8, "highest_NQR_line_MHz": 7.93}}}, "ground_state": {"method": "r²SCAN", "program": "our DFT code", "energy_above_hull_meV_per_atom": 100, "magnetic_order": "none"}, "notes_on_the_results": {"notes": ["By Löwdin's projections, Cu's d orbitals hold 9.76 electrons, and dxy + dx²−y² − (dxz + dyz)/2 − dz² is −0.07, with z along the axis of Vzz. These counts move charge from anions to cations, so they compare only between sites with like neighbours, and to about 0.03 electron. A positive imbalance makes Vzz more positive, but uneven p orbitals, which aren't counted, often outweigh it.", "At Ni and Ga, a coarser mesh of k-points may change the gradient by up to a quarter, or by 0.04 × 10²¹ V/m² where it is small."]}, "run_times": {"this_property": ["Our DFT code, r²SCAN single point with electric field gradients (10 atoms, 3,024 k-points): 43 s on 16 vCPUs (Intel Xeon).", "Our DFT code, r²SCAN single point with electric field gradients (10 atoms, 1,470 k-points): 83 s on 4 vCPUs (Intel Xeon).", "Our DFT code, r²SCAN single point (10 atoms, 704 k-points): 62 s on 4 vCPUs (Intel Xeon).", "Together these used 21 vCPU-minutes."]}}